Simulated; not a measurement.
{"formula": "CuPtCl6", "space_group": "C2/m", "property": "magnetic ground state among collinear orders", "method": {"name": "r²SCAN+rVV10", "program": "dft", "known_error": "On insulators without a U in our tests, it told rightly whether a magnet has a net moment or is an antiferromagnet in 124 of 135, missed measured ordered moments by 0.4 μB on average, and gave an order to 9 of 22 that really have none. Its competing phases and elements may have used any of our builds. Put on one zero, their energies agreed within 0.13 meV per atom in nine of ten, but about one magnetic run in fifty ended in another state."}, "notes": ["The moments are spins alone, and a site's is that within a sphere whose radius is about 0.4 of its atom's shortest bond.", "A label such as Cl2 counts that element's sites, in the structure's order.", "The values with spin–orbit coupling rest on a further run, with no atom moved and the spins started along c. All the others leave it out.", "r²SCAN binds monovalent Cu in halides too weakly against divalent Cu and the metal, by 0.3 to 0.5 eV for each Cu atom in our tests against measurement. So it makes the real CuCl, CuBr and CuI unstable, and halides with less Cu too stable.", "Without a U, the gap in r²SCAN+rVV10 of a compound with moments on an open d shell can be several times too narrow."], "caution": "Some of these results are doubtful; see the notes after them.", "values": {"magnetic_order": "antiferromagnetic", "kind_of_order_is_decided_in_this_method": true, "net_moment_μB_per_formula_unit": 0.0, "site_moments_μB": {"Cu": [0.56, -0.56], "Cl2": [0.09, -0.09]}, "with_spin_orbit": {"sizes_of_spin_moments_μB": {"Cu": 0.56}}, "without_it_on_the_same_k_points": {"sizes_of_spin_moments_μB": {"Cu": 0.56}}, "list_of_orders": [{"order": "the ground state's order (spins opposed in half of the Cu–Cu pairs at 5.92 Å and half at 6.13 Å)", "energy_meV_per_magnetic_atom": -10.3}, {"order": "spins opposed in none of the Cu–Cu pairs at 5.92 Å and half at 6.13 Å", "energy_meV_per_magnetic_atom": -9.6}, {"order": "spins opposed in all of the Cu–Cu pairs at 5.92 Å and half at 6.13 Å", "energy_meV_per_magnetic_atom": -9.2}, {"order": "spins opposed in half of the Cu–Cu pairs at 5.92 Å and all at 6.13 Å", "energy_meV_per_magnetic_atom": -0.5}, {"order": "parallel spins", "energy_meV_per_magnetic_atom": 0}]}, "structure": {"cell": {"a": 6.133, "b": 10.126, "c": 6.132, "beta": 112.65}, "sites": [["Cu", "2a", 0, 0, 0], ["Pt", "2d", 0, 0.5, 0.5], ["Cl", "4i", 0.2721, 0, 0.7291], ["Cl", "8j", 0.2455, 0.1548, 0.2463]], "relaxed_in": "r²SCAN+rVV10", "starting_structure": "a calculated one from the Alexandria database"}, "ground_state": {"method": "r²SCAN+rVV10", "program": "dft", "energy_above_hull_meV_per_atom": 10}, "notes_on_the_results": {"notes": ["By their coarse meshes of k-points, the list's energies can be several meV off.", "Spins are opposed in half of the Cu–Cu pairs at 5.92 Å and in half at 6.13 Å. The spins form alternating (110) layers, 4.9 Å apart.", "This is the lowest state found from 15 collinear starts. The list's distances and energies, per Cu, are from rougher runs with fewer k-points, on the structure relaxed from parallel spins. With the two compared states relaxed and with the full k-points, this state lies 9.8 meV per Cu below parallel spins. The list leaves out further states, from +0.8 up."]}}